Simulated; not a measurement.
{"formula": "ZnAs2O4", "space_group": "P4_2/mbc", "property": "lattice thermal conductivity", "of": {"temperature_K": 300}, "method": {"name": "the phonons' Boltzmann equation with three-phonon, four-phonon and isotope scattering, and wave-like tunnelling between branches, on forces from r²SCAN", "program": "The DFT code, phono3py 4.13 and FourPhonon 1.3, with our own scripts for the force constants", "known_error": "In our test of r²SCAN near 300 K on 44 crystals that are bonded in three dimensions, it lay typically 13% above single crystals' measured values and 50% above polycrystals', and one in ten was off by a factor of 2."}, "notes": ["The crystal is taken as perfectly ordered, and any mixing of its elements on one kind of site, as in a solid solution, would usually lower the conductivity, and greatly if their masses differ widely.", "The conductivity is a mean over directions, for the perfect lattice as it is at 0 K, whether or not that survives to this temperature.", "The force constants were fitted to the forces in 50 randomly displaced supercells, with Born charges found by perturbation theory with r²SCAN.", "The strongest bonds set the cubic forces' share, which says little of a loosely held atom.", "The carriers' medians are weighted by the heat that each mode carries, and that of the free path needn't be the product of the other two. These medians follow whichever modes still carry the heat, so more scattering can raise them.", "The carriers' speed along a direction is only its part that way, and the figures that name no direction are of the mean.", "Branches are counted from the lowest at each wavevector.", "The phonons' mesh has 225 wavevectors, and a listed mode's share of the heat is that of all its equivalent wavevectors together. The modes nearest Γ also stand for the longer waves that the mesh misses, so their shares, and those of the lowest frequencies, depend on the mesh. The four-phonon rates are sampled at random, so the lifetime and share of a mode that is scattered mostly that way can be far off.", "Tunnelling between branches is in the conductivity, and is left out of the shares of the heat and of the medians.", "An element's sites are numbered in the order in which the structure lists them.", "Wavevectors q are in the reciprocal axes of the conventional cell.", "The remaining notes are on the crystal's structure and ground state.", "The gap in r²SCAN is typically 20 to 30% too narrow, by our tests."], "structure": {"cell": {"a": 8.404, "c": 5.656}, "sites": [["Zn", "4d", 0, 0.5, 0.25], ["As", "8h", 0.1698, 0.1911, 0], ["O", "8g", 0.1871, 0.6871, 0.25], ["O", "8h", 0.137, 0.3955, 0]], "relaxed_in": "r²SCAN", "starting_structure": "a calculated one from the Alexandria database"}, "values": {"conductivity_W_per_m_K": 3.0, "conductivity_by_axis_W_per_m_K": {"a": 1.9, "b": 1.9, "c": 5.2}, "isotopically_pure_conductivity_W_per_m_K": 3.0, "conductivity_in_100_nm_grains_W_per_m_K": 2.3, "conductivity_by_axis_within_one_100_nm_grain_W_per_m_K": {"a": 1.5, "b": 1.5, "c": 3.9}, "frequency_below_which_heat_is_carried_in_100_nm_grains_cm-1": {"50%": 61, "90%": 396}, "percent_of_heat_by_the_lowest_three_branches_in_100_nm_grains": 50, "lattice_thermal_diffusivity_mm2_per_s": 1.3, "isochoric_heat_capacity_MJ_per_m3_K": 2.28, "heat_carriers": {"median_free_path_nm": 18, "median_speed_km_per_s": 2.4, "median_lifetime_ps": 6.8, "percent_of_heat_capacity_that_carries_half_the_heat": 1.1}, "heat_carriers_along_the_best_direction": {"median_speed_km_per_s": 2.1, "median_lifetime_ps": 5.8, "percent_of_heat_capacity_that_carries_half_the_heat": 0.94}, "heat_carriers_along_the_worst_direction": {"median_speed_km_per_s": 1.8, "median_lifetime_ps": 7.9, "percent_of_heat_capacity_that_carries_half_the_heat": 0.44}, "frequency_below_which_heat_is_carried_cm-1": {"50%": 46, "90%": 273}, "percent_of_heat_by_frequency_cm-1": {"0 to 50": 54, "50 to 100": 15, "100 to 150": 8, "150 to 200": 6, "200 to 250": 5, "250 to 300": 3, "300 to 350": 0, "350 to 400": 2, "400 to 450": 2, "450 to 500": 2, "over 500": 3}, "percent_of_heat_by_branch": {"1": 26, "2": 16, "3": 20, "4": 3, "5": 1, "6": 0, "7 to 84": 34}, "modes_that_carry_the_most_heat": [{"branch": 3, "at": "q = (0, 0, 1/9)", "equivalent_wavevectors": 2, "frequency_cm-1": 37, "speed_km_per_s": 5.5, "lifetime_ps": 53, "percent_of_heat": 8.6}, {"branch": 3, "at": "q = (1/5, 0, 1/9)", "equivalent_wavevectors": 8, "frequency_cm-1": 46, "speed_km_per_s": 4.5, "lifetime_ps": 12, "percent_of_heat": 5.5}, {"branch": 1, "at": "q = (1/5, 0, 0)", "equivalent_wavevectors": 4, "frequency_cm-1": 20, "speed_km_per_s": 2.5, "lifetime_ps": 47, "percent_of_heat": 4.1}, {"branch": 1, "at": "q = (1/5, 1/5, 1/9)", "equivalent_wavevectors": 8, "frequency_cm-1": 22, "speed_km_per_s": 2.2, "lifetime_ps": 35, "percent_of_heat": 3.4}, {"branch": 1, "at": "q = (2/5, 1/5, 1/9)", "equivalent_wavevectors": 16, "frequency_cm-1": 35, "speed_km_per_s": 2.9, "lifetime_ps": 9.6, "percent_of_heat": 2.6}, {"branch": 1, "at": "q = (0, 0, 1/9)", "equivalent_wavevectors": 2, "frequency_cm-1": 17, "speed_km_per_s": 2.6, "lifetime_ps": 62, "percent_of_heat": 2.2}, {"branch": 2, "at": "q = (0, 0, 1/9)", "equivalent_wavevectors": 2, "frequency_cm-1": 17, "speed_km_per_s": 2.6, "lifetime_ps": 62, "percent_of_heat": 2.2}, {"branch": 2, "at": "q = (1/5, 1/5, 1/9)", "equivalent_wavevectors": 8, "frequency_cm-1": 39, "speed_km_per_s": 3.0, "lifetime_ps": 12, "percent_of_heat": 2.2}], "heat_capacity_weighted_anharmonic_linewidth_percent_of_frequency": 3.3, "cubic_forces_at_classical_thermal_displacements_percent_of_harmonic": 16, "four_phonon_percent_of_heat_carrying_phonons_scattering": 19, "tunnelling_percent_of_conductivity": 13}, "ground_state": {"method": "r²SCAN", "program": "dft", "energy_above_hull_meV_per_atom": 20, "magnetic_order": "none"}, "notes_on_the_results": {"notes": ["The conductivity would be 25% higher without four-phonon scattering, and unchanged in the relaxation-time approximation.", "Our own correction for the longest sound waves, which phono3py's mesh samples poorly, gives 11% of the conductivity.", "The grains' walls are taken to scatter every phonon. The conductivity in grains includes 0.40 W/(m K) of tunnelling, which was calculated again with the walls' scattering added to the modes' widths. The values by axis within one grain include tunnelling.", "Tunnelling isn't calculated again for the mean values without four-phonon scattering and with one isotope of each element, but is held at 0.40 W/(m K).", "By the fitted force constants, the lowest optical mode at Γ is 50 cm⁻¹, moving the atoms mostly perpendicular to c, with 71% of its kinetic energy on As and 29% on O (20% on O1); and the lowest mode of the waves that double the cell, at M, is 28 cm⁻¹, moving the atoms mostly perpendicular to c, with 42% of its kinetic energy on As, 37% on Zn and 21% on O (12% on O2). Under 40 cm⁻¹ the fit can be off by tens of cm⁻¹, and can hide a weak instability. A mode can be low because its atoms are heavy, so these shares needn't show which atom is held most loosely.", "A separate calculation of its harmonic spectrum, by frozen waves, found no imaginary mode at its own wavevectors.", "The remaining notes are on the crystal's structure and ground state.", "The crystal lies 20 meV per atom above another structure of this formula, a measured one (COD 9001071) in space group P2_1/c."]}, "run_times": {"this_property": ["Drawing of randomly displaced supercells: 3 s on 4 vCPUs (AMD EPYC).", "r²SCAN single point, 54 runs: from 8 s (84 atoms, 3 k-points) to 61 s (140 atoms, 3 k-points) on 16 vCPUs, summing to 16 min.", "r²SCAN DFPT permittivity and Born charges with their ground state (28 atoms, 24 k-points, further k-points of its own for the field's response): 16 s on 16 vCPUs (AMD EPYC).", "phono3py and FourPhonon, phonon Boltzmann transport with three-phonon scattering and randomly sampled four-phonon processes, after a fit of force constants to given forces (28 atoms, 225 three-phonon q-points): 4.2 min on 16 vCPUs (Intel Xeon).", "Together these used 5.5 vCPU-hours."]}}